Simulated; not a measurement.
{"formula": "Ho2Cu(SO4)2(TeO3)2", "space_group": "P-1", "property": "electric field gradients and quadrupole couplings", "method": {"name": "r²SCAN+U (U = 3 eV on Cu)", "program": "our DFT code", "known_error": "In our tests on 74 crystals, none a known magnet or with a U, 83 quadrupole couplings lay typically 10% from the measured ones, but small ones can be far off, and in four salts with nearly degenerate d orbitals Fe's Mössbauer splittings were mostly 1.6 to 3 times too large."}, "notes": ["The gradients are for atoms at rest. Vzz is the tensor's principal value of largest size. A coupling is the size of eQVzz/h, for the isotope's tabulated quadrupole moment Q (Stone, IAEA, INDC(NDS)-0833, 2021). A site's number counts its element's sites in the structure's order.", "Spin–orbit coupling is left out, which can move the gradients at and beside Te. In our tests it moved some heavy elements' by next to nothing, and Bi's in Bi₂Se₃ by over half.", "The gradients are those of the magnetic state, whose order, uneven filling of the orbitals or slight distortion can give a site a gradient or an asymmetry that the structure's symmetry forbids. Where it makes a site's atoms differ, the largest is given. An NQR line leaves out the hyperfine field of that order, which would split it.", "Any hyperfine field from the 4f moments of Ho is left out.", "The remaining notes are on the crystal's structure and ground state.", "Ho is calculated as trivalent, with its 4f electrons held in the core, so their moment and levels are left out. Its PAW file is pslibrary's, regenerated with an added f projector that was set by agreement with VASP.", "VASP's runs for spin–orbit coupling didn't start from the ground state's filling of the orbitals, and with a U they may have ended in others.", "In our tests on ten oxides and oxychlorides of divalent Cu, the gap in r²SCAN with a U missed measured ones by 0.4 eV on average, and was from 1.0 too narrow to 0.4 too wide.", "The ground state's values with spin–orbit coupling are our DFT code's without it, plus the changes that VASP finds in r²SCAN+U, since our DFT code can't add it with our PAW files that hold 4f electrons in the core.", "r²SCAN+U can choose the wrong magnetic order, or give one to a crystal that really has none."], "caution": "Some of these results are doubtful; see the notes after them.", "values": {"sites": {"Ho": {"Vzz_1e21_V_per_m2": null}, "Cu": {"Vzz_1e21_V_per_m2": -18.6, "asymmetry": 0.44, "Vzz_axis": "at 88° to its shortest bond (to O)", "isotope": "63Cu", "quadrupole_coupling_size_MHz": 98.8, "highest_NQR_line_MHz": 51.0}, "Te": {"Vzz_1e21_V_per_m2": -49.5, "asymmetry": 0.19}, "S": {"Vzz_1e21_V_per_m2": -1.75, "asymmetry": 0.88, "isotope": "33S", "quadrupole_coupling_size_MHz": 2.94, "highest_NQR_line_MHz": 1.65}, "O1": {"Vzz_1e21_V_per_m2": 12.6, "asymmetry": 0.23, "isotope": "17O", "quadrupole_coupling_size_MHz": 7.81, "highest_NQR_line_MHz": 2.32}, "O2": {"Vzz_1e21_V_per_m2": 13.0, "asymmetry": 0.09, "isotope": "17O", "quadrupole_coupling_size_MHz": 8.04, "highest_NQR_line_MHz": 2.41}, "O3": {"Vzz_1e21_V_per_m2": 13.1, "asymmetry": 0.19, "isotope": "17O", "quadrupole_coupling_size_MHz": 8.08, "highest_NQR_line_MHz": 2.41}, "O4": {"Vzz_1e21_V_per_m2": 10.3, "asymmetry": 0.09, "isotope": "17O", "quadrupole_coupling_size_MHz": 6.35, "highest_NQR_line_MHz": 1.9}, "O5": {"Vzz_1e21_V_per_m2": 9.45, "asymmetry": 0.45, "isotope": "17O", "quadrupole_coupling_size_MHz": 5.85, "highest_NQR_line_MHz": 1.69}, "O6": {"Vzz_1e21_V_per_m2": 9.53, "asymmetry": 0.8, "isotope": "17O", "quadrupole_coupling_size_MHz": 5.9, "highest_NQR_line_MHz": 1.61}, "O7": {"Vzz_1e21_V_per_m2": 13.6, "asymmetry": 0.09, "isotope": "17O", "quadrupole_coupling_size_MHz": 8.41, "highest_NQR_line_MHz": 2.52}}}, "structure": {"cell": {"a": 5.155, "b": 7.807, "c": 8.085, "alpha": 62.57, "beta": 74.01, "gamma": 85.19}, "sites": [["Ho", "2i", 0.0671, 0.2506, 0.5205], ["Cu", "1a", 0, 0, 0], ["Te", "2i", 0.4918, 0.7267, 0.1547], ["S", "2i", 0.2562, 0.7471, 0.7497], ["O", "2i", 0.1451, 0.5846, 0.739], ["O", "2i", 0.1412, 0.7456, 0.9368], ["O", "2i", 0.1768, 0.9222, 0.592], ["O", "2i", 0.2516, 0.5587, 0.39], ["O", "2i", 0.2513, 0.9274, 0.1588], ["O", "2i", 0.2723, 0.1878, 0.7534], ["O", "2i", 0.4476, 0.2609, 0.2874]], "relaxed_in": "r²SCAN+U (U = 3 eV on Cu)", "starting_structure": "a measured one from the Crystallography Open Database"}, "ground_state": {"method": "r²SCAN+U", "program": "our DFT code", "energy_above_hull_meV_per_atom": 0, "magnetic_order_without_4f_moments": "antiferromagnetic"}, "notes_on_the_results": {"notes": ["In 10²¹ V/m², Vzz comes out as +6.67 (asymmetry 0.83) at Ho. That isn't given as a value, since the 4f electrons are frozen as a round shell, which leaves out their own gradient.", "By Löwdin's projections, Cu's d orbitals hold 9.26 electrons, and dxy + dx²−y² − (dxz + dyz)/2 − dz² is −0.65, with z along the axis of Vzz. These counts move charge from anions to cations, so they compare only between sites with like neighbours, and to about 0.03 electron. A positive imbalance makes Vzz more positive, but uneven p orbitals, which aren't counted, often outweigh it.", "Where the asymmetry is near 1, Vzz's sign and axis say little.", "The remaining notes are on the crystal's structure and ground state.", "The electrons with a U may settle in several states, and this is the lowest that a search found in this cell."]}, "run_times": {"this_property": ["Our DFT code, r²SCAN+U single point with electric field gradients (42 atoms, 96 k-points, spin-polarised): 73 s on 16 vCPUs (AMD EPYC).", "Our DFT code, r²SCAN+U single point (42 atoms, 96 k-points, spin-polarised): 95 s on 16 vCPUs (AMD EPYC).", "Together these used 45 vCPU-minutes."]}}